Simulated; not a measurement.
{"formula": "SrAlO(BO3)", "space_group": "Pccn", "property": "relaxed structure and formation energy", "method": {"name": "r²SCAN", "program": "dft", "known_error": "On oxides and halides in our tests, it missed measured formation enthalpies by 0.07 eV per atom and volumes by 1% on average. Its competing phases and elements may have used any of our builds. Put on one zero, their energies agreed within 0.13 meV per atom in nine of ten, but about one magnetic run in fifty ended in another state."}, "notes": ["A learned potential took the relaxation's first steps, and DFT finished it. No distortion of lower symmetry was looked for, except any that an order of spins or orbitals brings, so the crystal may be unstable against one.", "The hull is built from a list of measured and predicted phases of these elements, in the same method. Most of those were relaxed by a learned potential and then loosely by DFT, which in a few left the potential's cell as it was.", "A label such as O1 counts that element's sites, in the structure's order.", "A crystal with this formula and space group has been made, but this one began from another, predicted structure, and needn't have the same arrangement of atoms.", "The formation energy is relative to fcc Sr (ferromagnetic in r²SCAN, unlike the real metal; the moments lower that metal by about 8 meV per Sr atom), fcc Al, α-rhombohedral B and O₂ molecules.", "The gap in r²SCAN is typically 20 to 30% too narrow, by our tests."], "values": {"formation_energy_eV_per_atom": -3.131, "energy_above_hull_meV_per_atom": 1, "cohesive_energy_eV_per_atom": 6.41, "band_gap_eV": 5.37, "gap_is_direct": true, "least_direct_gap_eV": 5.37, "density_g_per_cm3": 3.27, "volume_Å3_per_atom": 13.74, "magnetic_order": "none", "dimensions_of_bonding": 3, "is_polar": false, "nearest_neighbours_Å": {"B–O": 1.36, "Al–O": 1.75, "Sr–O": 2.48}, "neighbours": {"Sr": "8 O at 2.48 to 3.08 Å", "Al": "4 O (2 at 1.75, 1 at 1.76 and 1 at 1.77 Å) [AlO₄ tetrahedron]", "B": "3 O (1 at 1.36 and 2 at 1.39 Å)", "O1 and O2": "1 B at 1.39 Å, 1 Al at 1.76 to 1.77 Å (B–O–Al 126 to 130°) and 1 Sr at 2.48 to 2.53 Å", "O3": "1 B at 1.36 Å and 4 Sr at 2.50 to 3.08 Å", "O4": "2 Al at 1.75 Å (110° apart) and 2 Sr at 2.59 and 2.95 Å"}, "shortest_distances_of_other_pairs_Å": {"Al–Al": 2.86, "Sr–B": 3.02, "Sr–Al": 3.29, "Sr–Sr": 3.73}, "lowest_mixture_of_other_formulas": [{"formula": "Sr3(BO3)2", "space_group": "R-3c", "share_of_atoms": 0.402, "formation_energy_eV_per_atom": -3.097, "structure_is_from": "the Materials Project"}, {"formula": "SrAl12O19", "space_group": "P6_3/mmc", "share_of_atoms": 0.319, "formation_energy_eV_per_atom": -3.321, "structure_is_from": "the Materials Project"}, {"formula": "SrAlB3O7", "space_group": "Cmme", "share_of_atoms": 0.279, "formation_energy_eV_per_atom": -2.965, "structure_is_by_analogy": true}], "energy_above_that_mixture_meV_per_atom": 1}, "structure": {"cell": {"a": 8.871, "b": 15.18, "c": 5.716}, "sites": [["Sr", "8e", 0.1148, 0.1483, 0.1064], ["Al", "8e", 0.2411, 0.551, 0.1368], ["B", "8e", 0.0223, 0.6419, 0.8777], ["O", "8e", 0.0787, 0.6154, 0.0925], ["O", "8e", 0.1003, 0.6207, 0.6754], ["O", "8e", 0.1096, 0.1875, 0.635], ["O", "8e", 0.2274, 0.0137, 0.8883]], "relaxed_in": "r²SCAN", "before_relaxation": {"source": "a calculated one from the Open Quantum Materials Database", "space_group": "Pccn", "cell": {"a": 8.916, "b": 14.893, "c": 5.682}, "sites": [["Sr", "8e", 0.1165, 0.1469, 0.1097], ["Al", "8e", 0.2432, 0.5543, 0.1381], ["B", "8e", 0.0215, 0.6451, 0.8818], ["O", "8e", 0.0834, 0.6219, 0.0977], ["O", "8e", 0.0962, 0.6234, 0.6752], ["O", "8e", 0.1135, 0.1882, 0.6262], ["O", "8e", 0.2288, 0.0132, 0.8888]]}}, "notes_on_the_results": {"notes": ["Through its 8 O, Sr shares faces with 2 Sr, edges with 3 Sr, 1 Al and 2 B, and corners with 2 Sr, 4 Al and 2 B. Through its 4 O, Al shares an edge with 1 Sr, and corners with 4 Sr, 2 Al (Al–O–Al 110°) and 2 B. Through its 3 O, B shares edges with 2 Sr, and corners with 2 Sr and 2 Al.", "Another structure of this formula, one from the Materials Project in space group Pccn too but with its atoms arranged differently, lies 69 meV per atom above the crystal.", "The relaxed crystal is itself among the listed phases, one from OQMD.", "No moments survive from a start with parallel spins.", "The band gap is direct, at Γ."]}, "run_times": {"relaxation_and_ground_state": ["The learned potential PET-MAD, first guess at the structure, which DFT may not use (56 atoms): 14 s on 4 vCPUs (Intel Xeon).", "r²SCAN single point, 2 runs (56 atoms): 15 s (12 k-points, spin-polarised) and 19 s (60 k-points) on 16 vCPUs (AMD EPYC).", "r²SCAN relaxation (56 atoms, 12 k-points, 7 steps): 20 s on 16 vCPUs (AMD EPYC).", "r²SCAN single point with band energies, 2 runs (56 atoms, 12 k-points): 11 s (bands at 4 k-points) and 27 s (bands at 36 k-points) on 16 vCPUs (AMD EPYC).", "Together these used 25 vCPU-minutes."]}}